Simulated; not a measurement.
{"material": "amorphous SiO₂/largely crystalline HfO₂ with an oxide layer of 50% Ce and 50% Dy", "family": "dipole layers between amorphous silica and largely crystalline hafnia", "design": {"dopant": "Ce", "codopant": "Dy", "share": 50}, "added_cations_1e14_per_cm2": {"Ce": 3.63, "Dy": 3.63}, "method": "Learned potentials made this structure. NEP89 quenched the two films, and PET-MAD relaxed them, and then, with every mass set to 25 u, melted the middle of the stack at 5000 K, held it at 3200 K for 4.5 ps, cooled it to 1400 K in 9 ps and then to 100 K, and relaxed it. r²SCAN in our DFT code at 500 eV (PAW, Γ point, dipole correction) then relaxed it for up to 12 steps, towards 0.12 eV/Å. Atoms tagged 0 stayed where the potentials put them, and those tagged 2 moved as one body. The undoped stacks' and crystalline oxides' values were calculated beforehand in our DFT code, with the same PAW files. A threshold shift is the vacuum step of a blank, which is the same stack with a layer of HfO₂, less this stack's. The learned potential is poor for open 4f shells, so it melted Y in place of Dy, and only the DFT relaxation tells the two apart. There Dy is trivalent, with its 4f electrons held in the core, so their levels are left out of the gap.", "check_against_measurements": "This method missed its check: for six elements, differences between mean shifts were 0.32 V off, where 0.25 was allowed and predicting no change gives 0.44. That supports a large change's direction, and not its size. The other quantities are unchecked. No measured shift was compared for Ce. Measured with Dy alone, in other stacks: about −0.25 V from a 1 nm cap, of which an unknown share reached the interface (Van Elshocht et al., Journal of Vacuum Science and Technology B 27, 209, 2009).", "limits": "There is no silicon channel, gate metal or fixed charge, and the layer was put at the interface by hand. The potentials have no explicit long-range electrostatics. PET-MAD's energies favour large dipoles more than r²SCAN's do, so it probably exaggerates differences between layers. The slab's free faces can set its gap. The melt's height is fixed by an assumed volume for each oxide, which the added thickness mostly repeats.", "note": "This is one small glass. Its step scatters from glass to glass by 0.6 to 1.2 V, depending on the layer, so only the mean of many is a prediction. A state's shares are as our DFT code divides it among the atoms, and another division would give other shares.", "caution": "Some of these results are doubtful; see the notes after them.", "zero_of_the_shifts": "The blank only adds HfO₂ to HfO₂, which should shift nothing, yet its vacuum step lies 0.26 ± 0.05 V from that of the stack with no layer, for an unknown cause. So the zero of these shifts is unsure by about that much, and those from the blank were mostly more negative than the measured ones.", "threshold_shift_of_all_cells_V": {"mean": -0.493, "standard_error": 0.064, "cells": 121, "mean_from_the_stack_with_no_layer": -0.224}, "r2SCAN": {"vacuum_step_hafnia_less_silica_eV": -2.608, "slab_gap_eV": 1.644, "highest_filled_state_shares": {"Si": 0.01, "O": 0.92, "Hf": 0.01, "Ce": 0.05, "Dy": 0.01}, "lowest_empty_state_shares": {"Si": 0.0, "O": 0.04, "Hf": 0.0, "Ce": 0.96, "Dy": 0.0}, "threshold_shift_V": 0.633, "largest_force_left_eV_per_angstrom": 0.117, "dopants": {"Ce": {"effective_coordination_number": 4.71, "oxygen_bond_angstrom": 2.229, "share_of_its_oxygens_on_Si": 0.73, "share_of_its_oxygens_on_Hf": 0.07}, "Dy": {"effective_coordination_number": 5.27, "oxygen_bond_angstrom": 2.274, "share_of_its_oxygens_on_Si": 0.62, "share_of_its_oxygens_on_Hf": 0.57}}, "Si_O_Si_bridges": 33, "oxygens_on_one_Si": 30, "O_O_bonds": 0}, "structure_from_the_learned_potentials": {"cell_angstrom": [10.5, 10.5, 30.0], "elements": "Si Si O O O Si O Si Si O O Si O O Si O O O O O O Si O O Si Si Si Si O O O Si O O O O Si O Si O O O O O Si O O O Si O O Si O Si O O Si O O O Si O Si O O O O O Si O Si O O O O Hf O Hf O Hf O O Hf O Hf Hf O O Hf O O O Hf O Hf O Hf O O O Hf O Hf O Hf Hf O Hf O O O O O O O O O O O O Hf O O O O Hf Hf O O Hf O O O Hf Hf Hf O Hf O O Hf O O O O Ce O O Ce O Dy Dy O Ce O Dy O O O O O O Ce Dy O O", "tags": "0110110001000111101101101011110110011101111111001001001110100000110001002121111122221222211212122111112211122121112121212212121212222122211122111111111111111111111111", "positions_angstrom": [[5.265, 9.789, 6.553], [7.495, 5.822, 9.597], [3.268, 2.717, 14.369], [4.364, 3.748, 6.958], [0.602, 5.743, 11.4], [2.151, 3.505, 19.628], [2.082, 4.79, 7.609], [4.171, 7.804, 8.566], [0.012, 1.104, 7.28], [4.166, 0.998, 12.256], [4.382, 6.175, 8.286], [0.307, 8.926, 6.288], [2.952, 1.602, 7.763], [10.054, 3.35, 11.579], [0.889, 6.301, 12.901], [10.018, 10.145, 12.374], [0.203, 5.353, 13.984], [5.263, 8.869, 7.931], [0.395, 2.605, 15.107], [0.75, 10.119, 14.608], [6.665, 4.502, 9.079], [5.459, 7.925, 11.115], [1.812, 2.934, 9.504], [0.81, 10.486, 6.392], [0.742, 9.437, 13.172], [8.231, 9.89, 6.525], [3.52, 8.78, 16.279], [7.648, 5.73, 17.385], [8.142, 1.642, 12.658], [0.317, 7.836, 13.085], [0.596, 0.721, 8.778], [3.84, 7.099, 13.745], [8.308, 3.652, 14.845], [3.448, 6.298, 5.917], [4.139, 8.991, 5.627], [9.011, 5.838, 16.579], [2.685, 0.532, 11.796], [6.09, 2.801, 11.36], [2.056, 1.378, 9.096], [6.336, 9.259, 11.346], [9.183, 8.23, 10.146], [7.278, 9.69, 13.876], [8.572, 5.36, 10.722], [4.864, 7.417, 12.538], [10.051, 4.678, 10.694], [2.511, 6.387, 13.097], [1.498, 8.148, 5.497], [10.365, 4.466, 9.085], [8.266, 2.571, 16.052], [6.758, 9.815, 5.867], [2.825, 8.132, 7.708], [5.657, 3.532, 9.989], [8.307, 6.558, 8.378], [2.994, 7.885, 6.1], [4.166, 8.063, 10.143], [2.776, 0.444, 10.172], [4.734, 2.484, 15.066], [8.932, 0.849, 6.917], [2.169, 9.623, 12.392], [9.318, 9.075, 5.599], [3.603, 5.219, 7.178], [0.397, 2.699, 7.17], [4.455, 2.186, 7.565], [5.073, 0.924, 6.728], [4.301, 4.291, 10.568], [5.11, 8.908, 16.805], [5.297, 2.321, 8.964], [10.45, 8.149, 7.707], [1.056, 3.74, 8.278], [7.788, 6.831, 13.245], [9.045, 8.014, 8.536], [8.076, 9.159, 7.958], [2.15, 5.695, 24.443], [7.445, 7.087, 18.348], [9.145, 5.695, 24.439], [9.145, 8.517, 18.765], [5.396, 1.001, 14.984], [1.994, 8.326, 18.667], [6.888, 2.21, 16.844], [7.503, 0.486, 20.404], [9.138, 2.885, 24.499], [2.144, 0.444, 24.449], [0.396, 1.736, 24.077], [0.4, 0.483, 22.493], [9.181, 3.074, 19.231], [9.152, 9.574, 22.979], [9.15, 0.446, 24.451], [0.395, 3.209, 22.691], [3.897, 6.985, 24.075], [4.724, 1.518, 19.032], [7.223, 9.595, 18.893], [5.647, 8.134, 24.502], [7.375, 5.892, 20.406], [5.643, 0.444, 24.435], [10.475, 4.503, 15.774], [7.405, 0.477, 22.493], [2.148, 4.322, 22.972], [2.257, 6.904, 20.154], [9.246, 3.276, 17.153], [2.159, 1.93, 20.058], [5.694, 2.994, 18.295], [5.655, 10.126, 20.889], [9.142, 4.32, 22.973], [7.383, 5.731, 22.493], [0.335, 5.939, 20.292], [3.809, 0.357, 20.347], [1.663, 4.886, 16.551], [5.64, 4.324, 22.976], [2.15, 2.887, 24.5], [6.377, 5.391, 16.478], [2.147, 8.137, 24.501], [3.522, 8.412, 14.679], [2.034, 9.883, 20.819], [5.591, 3.357, 13.937], [7.402, 8.455, 22.69], [9.134, 4.544, 20.78], [5.642, 5.692, 24.454], [9.257, 1.763, 20.802], [3.885, 0.475, 22.488], [0.664, 4.108, 19.182], [5.648, 9.566, 22.972], [5.64, 2.885, 24.5], [0.252, 7.126, 18.628], [3.898, 8.451, 22.682], [8.767, 1.107, 15.574], [3.892, 1.735, 24.069], [4.065, 5.764, 20.305], [3.894, 3.199, 22.674], [5.673, 4.527, 20.747], [7.396, 6.984, 24.077], [0.4, 8.455, 22.68], [0.402, 5.732, 22.488], [7.39, 3.205, 22.68], [0.359, 0.576, 20.276], [0.4, 6.988, 24.071], [2.149, 9.573, 22.974], [3.901, 5.728, 22.491], [5.611, 8.28, 18.819], [7.275, 2.177, 19.381], [3.852, 9.144, 19.234], [7.393, 1.738, 24.071], [9.152, 8.135, 24.503], [5.769, 7.181, 20.584], [4.674, 6.42, 18.502], [2.842, 7.452, 17.021], [8.415, 8.394, 12.175], [2.46, 9.842, 16.924], [9.015, 9.299, 16.948], [10.134, 1.97, 13.222], [1.806, 1.828, 12.214], [3.704, 5.351, 16.695], [0.225, 0.302, 16.559], [2.275, 4.508, 20.929], [3.686, 3.38, 12.402], [10.379, 1.542, 18.567], [6.804, 5.203, 14.311], [4.586, 3.198, 16.546], [9.177, 9.742, 20.632], [0.451, 9.636, 18.735], [9.056, 7.036, 20.446], [7.524, 4.632, 18.67], [4.533, 5.941, 14.638], [6.333, 0.846, 12.654], [7.053, 10.173, 15.923], [6.495, 6.836, 10.44], [3.515, 4.083, 18.879]]}, "structure_after_r2SCAN": {"cell_angstrom": [10.5, 10.5, 30.0], "elements": "Si Si O O O Si O Si Si O O Si O O Si O O O O O O Si O O Si Si Si Si O O O Si O O O O Si O Si O O O O O Si O O O Si O O Si O Si O O Si O O O Si O Si O O O O O Si O Si O O O O Hf O Hf O Hf O O Hf O Hf Hf O O Hf O O O Hf O Hf O Hf O O O Hf O Hf O Hf Hf O Hf O O O O O O O O O O O O Hf O O O O Hf Hf O O Hf O O O Hf Hf Hf O Hf O O Hf O O O O Ce O O Ce O Dy Dy O Ce O Dy O O O O O O Ce Dy O O", "tags": "0110110001000111101101101011110110011101111111001001001110100000110001002121111122221222211212122111112211122121112121212212121212222122211122111111111111111111111111", "positions_angstrom": [[5.265, 9.789, 6.553], [7.554, 5.778, 9.577], [3.72, 2.552, 14.467], [4.364, 3.748, 6.958], [0.706, 5.751, 11.291], [2.782, 3.294, 19.438], [2.082, 4.79, 7.609], [4.171, 7.804, 8.566], [0.012, 1.104, 7.28], [4.445, 0.982, 12.108], [4.382, 6.175, 8.286], [0.307, 8.926, 6.288], [2.952, 1.602, 7.763], [10.182, 3.382, 11.618], [1.238, 6.168, 12.76], [10.439, 10.029, 12.439], [0.739, 5.138, 13.87], [5.263, 8.869, 7.931], [0.869, 2.352, 14.97], [1.338, 9.776, 14.618], [6.665, 4.502, 9.079], [5.643, 7.951, 11.02], [1.797, 2.925, 9.506], [0.81, 10.486, 6.392], [1.183, 9.261, 13.136], [8.231, 9.89, 6.525], [4.074, 8.514, 16.158], [8.283, 5.541, 17.13], [8.458, 1.329, 12.282], [0.713, 7.687, 13.029], [0.596, 0.721, 8.778], [4.21, 6.824, 13.557], [8.802, 3.426, 14.647], [3.448, 6.298, 5.917], [4.139, 8.991, 5.627], [9.742, 5.594, 16.524], [2.953, 0.493, 11.72], [6.228, 2.93, 11.368], [2.056, 1.378, 9.096], [6.53, 9.269, 11.284], [9.277, 8.22, 10.125], [7.65, 9.556, 13.786], [8.606, 5.291, 10.722], [5.231, 7.349, 12.462], [10.117, 4.674, 10.684], [2.878, 6.214, 12.832], [1.498, 8.148, 5.497], [10.365, 4.466, 9.085], [8.785, 2.358, 15.87], [6.758, 9.815, 5.867], [2.825, 8.132, 7.708], [5.683, 3.533, 9.97], [8.307, 6.558, 8.378], [2.994, 7.885, 6.1], [4.273, 8.077, 10.15], [2.848, 0.432, 10.109], [5.207, 2.224, 15.059], [8.932, 0.849, 6.917], [2.561, 9.537, 12.303], [9.318, 9.075, 5.599], [3.603, 5.219, 7.178], [0.397, 2.699, 7.17], [4.455, 2.186, 7.565], [5.073, 0.924, 6.728], [4.312, 4.226, 10.588], [5.694, 8.614, 16.592], [5.297, 2.321, 8.964], [10.45, 8.149, 7.707], [1.056, 3.74, 8.278], [8.272, 6.654, 13.207], [9.045, 8.014, 8.536], [8.076, 9.159, 7.958], [2.816, 5.478, 24.232], [8.104, 6.884, 18.119], [9.812, 5.478, 24.228], [9.779, 8.336, 18.546], [5.75, 0.706, 14.998], [2.62, 8.215, 18.561], [7.447, 1.962, 16.702], [8.14, 0.264, 20.195], [9.805, 2.669, 24.288], [2.811, 0.228, 24.238], [1.063, 1.52, 23.866], [1.067, 0.266, 22.282], [9.82, 2.866, 19.046], [9.819, 9.357, 22.768], [9.817, 0.229, 24.24], [1.062, 2.992, 22.48], [4.564, 6.768, 23.864], [5.381, 1.338, 18.907], [7.81, 9.373, 18.698], [6.314, 7.918, 24.291], [8.02, 5.684, 20.177], [6.31, 0.228, 24.224], [11.098, 4.254, 15.641], [8.072, 0.261, 22.282], [2.815, 4.106, 22.761], [2.927, 6.691, 19.977], [9.792, 3.018, 16.968], [2.804, 1.728, 19.897], [6.333, 2.852, 18.216], [6.319, 9.944, 20.729], [9.81, 4.103, 22.762], [8.05, 5.514, 22.282], [0.991, 5.748, 20.085], [4.489, 0.129, 20.148], [2.29, 4.631, 16.397], [6.307, 4.108, 22.765], [2.816, 2.67, 24.289], [7.068, 5.336, 16.113], [2.814, 7.92, 24.29], [3.932, 8.046, 14.604], [2.679, 9.638, 20.573], [6.073, 2.98, 13.878], [8.069, 8.238, 22.479], [9.767, 4.339, 20.563], [6.309, 5.476, 24.243], [9.909, 1.553, 20.608], [4.552, 0.259, 22.277], [1.307, 3.924, 18.996], [6.315, 9.35, 22.761], [6.307, 2.668, 24.289], [0.916, 6.987, 18.481], [4.565, 8.235, 22.471], [9.256, 0.907, 15.317], [4.559, 1.519, 23.858], [4.707, 5.545, 20.088], [4.561, 2.982, 22.464], [6.323, 4.269, 20.526], [8.063, 6.768, 23.866], [1.067, 8.238, 22.469], [1.069, 5.516, 22.277], [8.057, 2.988, 22.47], [1.013, 0.391, 20.07], [1.067, 6.772, 23.86], [2.816, 9.356, 22.763], [4.568, 5.512, 22.28], [6.253, 7.99, 18.543], [7.933, 1.973, 19.204], [4.562, 8.916, 19.073], [8.06, 1.522, 23.86], [9.819, 7.918, 24.292], [6.404, 6.945, 20.365], [5.403, 6.093, 18.273], [3.481, 7.212, 16.998], [8.709, 8.345, 12.193], [3.09, 9.613, 16.84], [9.581, 9.177, 16.785], [10.411, 1.822, 13.064], [2.083, 1.762, 12.236], [4.304, 5.134, 16.484], [0.755, 0.208, 16.379], [2.922, 4.293, 20.736], [4.037, 3.32, 12.498], [11.089, 1.425, 18.4], [7.292, 4.913, 13.98], [5.226, 3.042, 16.486], [9.812, 9.535, 20.435], [1.041, 9.494, 18.525], [9.687, 6.82, 20.244], [8.071, 4.436, 18.41], [4.908, 5.54, 14.284], [6.612, 0.741, 12.565], [7.543, 10.022, 15.835], [6.598, 6.828, 10.361], [4.139, 3.879, 18.703]]}, "notes_on_the_results": {"known_limit": "Where our DFT code holds a lanthanide's 4f shell in the core, it uses pslibrary's PAW files with an added f projector. That projector was set by agreement with VASP, so a repeat in VASP isn't wholly independent. "}, "run_times": ["melt and quench of 2 cells with the learned potential PET-MAD, 64 runs (166 atoms): 2,069 to 6,482 s each on 4 vCPUs (AMD EPYC, Intel Xeon).", "r²SCAN relaxation in our DFT code, 128 runs (166 atoms): 449 to 12,205 s each on 16 vCPUs (AMD EPYC, Intel Xeon).", "HSE06 single point in our DFT code, 3 runs (166 atoms): 586 to 864 s each on 16 vCPUs (AMD EPYC, Intel Xeon)."]}